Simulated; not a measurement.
{"formula": "C15H16F3NO4", "space_group": "P-1", "property": "orbital make-up of the electronic states", "method": {"name": "r²SCAN+rVV10, with Löwdin's projections of the states", "program": "our DFT code", "known_error": "In our tests on 61 crystals, our DFT code and VASP agreed within 0.05 eV on a centre and 1 point on a share nine times in ten, but another choice of orbitals often changes a share by 10 to 60% of itself, and typically moves a centre by 0.1 eV, or by 0.3 for an early metal's d and 0.7 for a metal's p."}, "notes": ["Our DFT code projects the states on free atoms' orbitals, made orthogonal by Löwdin's method, and our own script averages over energy, so counts and shares are approximate.", "A shell's centre is the mean energy of the middle 80% of its filled states, over all its element's atoms, and its marks are the means around their 10% and 90% points. Its count includes its share of the bonds, so a formally empty shell has one too.", "Energies are from the valence-band top, and states are counted down to −12 eV. A shell may have gaps between its marks, so its centre is a mean and needn't be a level. Weight in a distant band can pull a mark far out, and the centre too.", "The shares of the highest filled and the lowest empty state are means over any states that are degenerate with them. Those within 0.3 eV can differ, since a flatter band nearby can outweigh that state.", "The rest of the states lies in shells that aren't named, such as most elements' outer s, or in no orbital, as between the atoms.", "The remaining notes are on the crystal's structure and ground state.", "In a crystal of molecules, the gap in r²SCAN+rVV10 was typically 35 to 45% narrower than by G₀W₀ in our tests."], "caution": "Some of these results are doubtful; see the notes after them.", "structure": {"cell": {"a": 7.454, "b": 10.017, "c": 10.353, "alpha": 94.14, "beta": 109.81, "gamma": 98.08}, "sites": [["C", "2i", 0.0664, 0.1724, 0.0616], ["C", "2i", 0.1181, 0.3248, 0.0756], ["C", "2i", 0.1081, 0.8711, 0.4448], ["C", "2i", 0.136, 0.9696, 0.3625], ["C", "2i", 0.2068, 0.8965, 0.5866], ["C", "2i", 0.2329, 0.4845, 0.498], ["C", "2i", 0.2483, 0.4901, 0.7323], ["C", "2i", 0.253, 0.5067, 0.257], ["C", "2i", 0.2629, 0.091, 0.4196], ["C", "2i", 0.3028, 0.5588, 0.4021], ["C", "2i", 0.3361, 0.0175, 0.6457], ["C", "2i", 0.3035, 0.5989, 0.8538], ["C", "2i", 0.368, 0.1155, 0.5614], ["C", "2i", 0.4304, 0.0454, 0.7996], ["C", "2i", 0.4251, 0.6823, 0.4532], ["H", "2i", -0.0044, 0.3705, 0.0175], ["H", "2i", -0.0123, 0.8683, 0.0476], ["H", "2i", 0.0065, 0.777, 0.4021], ["H", "2i", 0.0474, 0.8583, 0.8969], ["H", "2i", 0.054, 0.9539, 0.2524], ["H", "2i", 0.0922, 0.4548, 0.688], ["H", "2i", 0.1925, 0.1273, 0.1139], ["H", "2i", 0.1804, 0.8215, 0.6512], ["H", "2i", 0.2383, 0.3567, 0.0408], ["H", "2i", 0.2213, 0.6808, 0.8255], ["H", "2i", 0.273, 0.1695, 0.3547], ["H", "2i", 0.3197, 0.4026, 0.7599], ["H", "2i", 0.2739, 0.5575, 0.9405], ["H", "2i", 0.4451, 0.7336, 0.2765], ["H", "2i", 0.4663, 0.7168, 0.5622], ["H", "2i", 0.4576, 0.6416, 0.8889], ["O", "2i", 0.1176, 0.3785, 0.4676], ["O", "2i", 0.1748, 0.3751, 0.2213], ["O", "2i", 0.2845, 0.5781, 0.1722], ["O", "2i", 0.3119, 0.5495, 0.6288], ["N", "2i", 0.501, 0.236, 0.6193], ["F", "2i", 0.3905, 0.9392, 0.863], ["F", "2i", 0.3708, 0.1524, 0.8525], ["F", "2i", 0.3742, 0.9211, 0.1573]], "relaxed_in": "r²SCAN+rVV10", "starting_structure": "a measured one from the Crystallography Open Database"}, "values": {"filled_shells": {"C 2p": {"electrons_per_atom": 2.6, "centre_eV": -5.4, "lower_mark_eV": -9.7, "upper_mark_eV": -1.9}, "H 1s": {"electrons_per_atom": 0.7, "centre_eV": -5.66, "lower_mark_eV": -10.3, "upper_mark_eV": -3.0}, "O 2p": {"electrons_per_atom": 4.5, "centre_eV": -4.09, "lower_mark_eV": -8.4, "upper_mark_eV": -1.3}, "N 2p": {"electrons_per_atom": 3.4, "centre_eV": -6.3, "lower_mark_eV": -10.6, "upper_mark_eV": -1.1}, "F 2p": {"electrons_per_atom": 5.1, "centre_eV": -6.5, "lower_mark_eV": -10.0, "upper_mark_eV": -4.8}}, "shares_within_0.3_eV_of_the_valence_band_top_percent": {"C 2p": 64, "N 2p": 21, "O 2p": 13, "H 1s": 1, "the rest": 1}, "shares_within_0.3_eV_of_the_conduction_band_bottom_percent": {"C 2p": 75, "O 2p": 13, "N 2p": 6, "H 1s": 1, "F 2p": 1, "the rest": 4}, "shares_of_the_highest_filled_state_percent": {"C 2p": 65, "N 2p": 22, "O 2p": 11, "F 2p": 1, "the rest": 1}, "shares_of_the_lowest_empty_state_percent": {"C 2p": 76, "O 2p": 13, "N 2p": 6, "F 2p": 1, "H 1s": 1, "the rest": 4}}, "ground_state": {"method": "r²SCAN+rVV10", "program": "our DFT code", "energy_above_hull_meV_per_atom": 239, "magnetic_order": "none"}, "notes_on_the_results": {"notes": ["What a shell has below the lowest energy that is counted, as in the 2s bands of N, O and F, is left out, so its count can be short. That limit may run through a band here, so the marks and centres of H 1s and N 2p may depend on it.", "The remaining notes are on the crystal's structure and ground state.", "Its volume ends 7% smaller than in the measured structure from which it began. The calculation leaves out thermal and zero-point expansion."]}, "run_times": {"this_property": ["Our DFT code, r²SCAN+rVV10 single point with density of states (78 atoms, 36 k-points, 288-point k-mesh for the density of states): 2.5 min on 16 vCPUs (AMD EPYC)."]}}